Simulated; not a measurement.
{"formula": "RbBi2Br7", "space_group": "P-1", "property": "phonon spectrum", "method": {"name": "harmonic phonons by finite displacements in r²SCAN+rVV10", "program": "The DFT code for the forces and phonopy 4.13 for the interpolation, with our own scripts for the force constants and sums", "known_error": "In our tests of r²SCAN on insulators without moments, the highest optical frequency at Γ, without any longitudinal shift, was typically 1.3% from the measured one (91 crystals) and the entropy at 298 K 1.2% (62), with nine in ten within about 6 and 4%, but one soft polar mode was 30% too low."}, "notes": ["The force constants are from frozen waves at 8 distinct wavevectors, on a superlattice that is at least 14 Å across.", "The LO–TO splitting is from Born charges and ε∞ found by perturbation theory with r²SCAN.", "The optical frequencies at Γ are without the shift of the longitudinal modes.", "The sums over the modes are given whether or not the crystal survives to each temperature, and leave out anharmonicity and thermal expansion.", "An instability between the calculated wavevectors could be missed, as could a weak one to a uniform strain.", "The Debye temperature is that of a Debye spectrum with the same mean frequency, and can lie far from the usual one, which rests on the sound waves.", "The dispersion's lines are in the reciprocal axes of the conventional cell, and run from Γ up to the wave that doubles the primitive cell. A point with * is interpolated, which is least sure for the lowest branches, and can make a real mode imaginary. At ζ = 0 the longitudinal modes have their shift for that direction.", "Wavevectors q are in the reciprocal axes of the conventional cell.", "The vibrations are calculated without spin–orbit coupling, which can shift them with such heavy atoms.", "The remaining notes are on the crystal's structure and ground state.", "Without spin–orbit coupling, the gap in r²SCAN+rVV10 of a compound of Pb, Bi or Po can be far wider than the real one, as it is in PbTe and Bi₂Te₃.", "With spin–orbit coupling a gap in r²SCAN+rVV10 is usually too narrow, so it needn't be nearer the real one than the gap without."], "structure": {"cell": {"a": 7.459, "b": 9.521, "c": 10.451, "alpha": 75.66, "beta": 84.46, "gamma": 76.63}, "sites": [["Rb", "2i", 0.1072, 0.1397, 0.1963], ["Bi", "2i", 0.1897, 0.292, 0.5663], ["Bi", "2i", 0.3715, 0.643, 0.1224], ["Br", "2i", -0.0057, 0.7809, 0.1599], ["Br", "2i", 0.135, 0.6244, 0.5713], ["Br", "2i", 0.2263, 0.0092, 0.5561], ["Br", "2i", 0.2481, 0.4881, 0.947], ["Br", "2i", 0.382, 0.876, 0.9208], ["Br", "2i", 0.3872, 0.3417, 0.328], ["Br", "2i", 0.4541, 0.7987, 0.2986]], "relaxed_in": "r²SCAN+rVV10", "starting_structure": "a calculated one from the Materials Project"}, "values": {"has_imaginary_modes": false, "highest_frequency_cm-1": 206, "optical_frequencies_at_gamma_cm-1": [22, 27, 28, 30, 31, 34, 35, 37, 38, 39, 41, 44, 44, 46, 47, 50, 50, 52, 53, 54, 56, 59, 60, 60, 61, 63, 68, 69, 70, 73, 75, 77, 78, 89, 89, 91, 94, 98, 104, 110, 110, 116, 116, 130, 131, 134, 140, 145, 146, 152, 154, 161, 168, 190, 194, 197, 198], "highest_longitudinal_frequency_at_gamma_cm-1": 206, "frequencies_at_zone_boundary_cm-1": {"q = (1/2, 1/2, 0)": [13, 21, 25, 25, 27, 30, 30, 32, 34, 34, 36, 38, 40, 42, 43, 45, 46, 46, 50, 51, 53, 53, 56, 57, 58, 58, 62, 62, 64, 67, 69, 70, 74, 74, 75, 76, 88, 89, 92, 96, 99, 103, 109, 111, 116, 118, 130, 131, 136, 142, 150, 150, 155, 156, 169, 171, 194, 195, 197, 200], "q = (0, 1/2, 0)": [14, 15, 20, 25, 25, 28, 30, 31, 33, 34, 38, 39, 41, 42, 42, 44, 47, 47, 48, 50, 51, 53, 53, 56, 59, 60, 61, 64, 66, 68, 68, 71, 73, 76, 78, 79, 88, 89, 91, 95, 98, 106, 111, 114, 115, 120, 131, 131, 134, 140, 143, 147, 152, 154, 171, 177, 194, 194, 198, 204], "q = (0, 0, 1/2)": [15, 18, 18, 18, 30, 30, 32, 32, 32, 34, 36, 38, 40, 41, 42, 45, 46, 47, 49, 50, 51, 54, 55, 56, 56, 59, 59, 61, 65, 68, 69, 73, 74, 77, 78, 79, 88, 89, 96, 96, 105, 108, 109, 110, 115, 118, 130, 132, 137, 143, 146, 150, 152, 160, 171, 176, 191, 194, 197, 201], "q = (1/2, 1/2, 1/2)": [16, 20, 22, 25, 25, 27, 28, 31, 32, 34, 36, 36, 37, 40, 41, 46, 47, 48, 50, 51, 52, 55, 56, 56, 57, 62, 63, 65, 67, 68, 69, 71, 72, 75, 76, 76, 89, 89, 93, 96, 96, 102, 110, 111, 115, 116, 131, 132, 132, 144, 145, 149, 156, 160, 165, 166, 193, 195, 197, 200], "q = (0, 1/2, 1/2)": [17, 19, 21, 23, 25, 28, 30, 31, 34, 37, 39, 39, 40, 41, 43, 44, 46, 48, 48, 50, 51, 52, 52, 54, 57, 57, 61, 62, 66, 67, 71, 72, 76, 77, 79, 80, 90, 91, 95, 96, 104, 105, 109, 109, 116, 125, 129, 132, 136, 142, 145, 149, 152, 160, 161, 172, 195, 196, 199, 201], "q = (1/2, 0, 1/2)": [18, 21, 23, 24, 27, 28, 29, 30, 35, 35, 36, 38, 41, 42, 44, 44, 47, 48, 50, 51, 52, 53, 53, 56, 56, 57, 58, 62, 64, 68, 71, 72, 72, 73, 76, 77, 89, 89, 90, 96, 97, 101, 110, 113, 115, 115, 129, 131, 132, 145, 146, 146, 157, 162, 168, 173, 190, 193, 196, 198], "q = (1/2, 0, 0)": [20, 21, 23, 24, 27, 30, 30, 33, 33, 34, 35, 36, 40, 42, 42, 43, 44, 45, 48, 49, 52, 53, 56, 57, 58, 60, 61, 62, 66, 68, 70, 72, 72, 73, 74, 75, 89, 90, 92, 96, 99, 105, 106, 112, 113, 118, 131, 133, 135, 143, 151, 155, 158, 161, 166, 167, 189, 194, 197, 197]}, "dispersion_cm-1": {"(ζ, 0, 0)": {"ζ = 0": [0, 0, 0, 22, 28, 29, 30, 31, 35, 35, 37, 38, 39, 42, 44, 44, 46, 47, 50, 50, 52, 53, 55, 56, 59, 60, 60, 63, 64, 69, 69, 70, 74, 75, 77, 78, 89, 90, 91, 96, 98, 106, 110, 111, 116, 120, 130, 133, 140, 145, 146, 152, 153, 159, 168, 175, 190, 194, 197, 198], "ζ = 1/4*": [10, 14, 21, 25, 27, 30, 31, 31, 33, 34, 35, 37, 40, 41, 42, 43, 45, 47, 49, 50, 52, 53, 55, 56, 58, 60, 62, 63, 63, 68, 70, 71, 73, 74, 75, 77, 90, 91, 92, 94, 98, 106, 109, 111, 114, 119, 130, 136, 138, 142, 147, 155, 156, 161, 165, 172, 190, 194, 197, 197], "ζ = 1/2": [20, 21, 23, 24, 27, 30, 30, 33, 33, 34, 35, 36, 40, 42, 42, 43, 44, 45, 48, 49, 52, 53, 56, 57, 58, 60, 61, 62, 66, 68, 70, 72, 72, 73, 74, 75, 89, 90, 92, 96, 99, 105, 106, 112, 113, 118, 131, 133, 135, 143, 151, 155, 158, 161, 166, 167, 189, 194, 197, 197]}, "(0, ζ, 0)": {"ζ = 0": [0, 0, 0, 22, 27, 28, 30, 31, 34, 35, 37, 38, 40, 43, 44, 45, 46, 48, 50, 51, 52, 53, 56, 56, 59, 60, 60, 61, 63, 69, 69, 70, 73, 75, 77, 78, 89, 89, 91, 94, 98, 105, 110, 112, 116, 124, 130, 133, 134, 140, 145, 147, 152, 154, 168, 178, 193, 194, 197, 205], "ζ = 1/4*": [8, 11, 19, 21, 24, 28, 29, 32, 32, 35, 35, 39, 40, 43, 45, 46, 46, 47, 48, 49, 51, 53, 54, 57, 59, 60, 61, 63, 64, 68, 70, 70, 73, 76, 77, 78, 89, 89, 90, 95, 98, 105, 111, 113, 116, 122, 131, 132, 134, 140, 144, 147, 152, 154, 169, 178, 192, 196, 197, 205], "ζ = 1/2": [14, 15, 20, 25, 25, 28, 30, 31, 33, 34, 38, 39, 41, 42, 42, 44, 47, 47, 48, 50, 51, 53, 53, 56, 59, 60, 61, 64, 66, 68, 68, 71, 73, 76, 78, 79, 88, 89, 91, 95, 98, 106, 111, 114, 115, 120, 131, 131, 134, 140, 143, 147, 152, 154, 171, 177, 194, 194, 198, 204]}, "(0, 0, ζ)": {"ζ = 0": [0, 0, 0, 22, 27, 28, 30, 31, 34, 35, 37, 38, 39, 43, 44, 44, 46, 47, 50, 50, 52, 53, 56, 56, 59, 60, 61, 63, 63, 69, 69, 70, 75, 77, 78, 80, 89, 91, 94, 98, 104, 104, 110, 113, 116, 120, 130, 131, 134, 140, 145, 150, 152, 159, 168, 180, 192, 194, 197, 201], "ζ = 1/4*": [9, 10, 18, 23, 24, 30, 30, 31, 32, 36, 37, 37, 40, 42, 43, 45, 47, 47, 48, 50, 52, 53, 56, 57, 57, 60, 60, 61, 63, 68, 70, 71, 74, 77, 78, 80, 88, 90, 95, 97, 105, 106, 110, 113, 115, 119, 131, 131, 136, 141, 145, 150, 152, 160, 169, 179, 191, 194, 197, 201], "ζ = 1/2": [15, 18, 18, 18, 30, 30, 32, 32, 32, 34, 36, 38, 40, 41, 42, 45, 46, 47, 49, 50, 51, 54, 55, 56, 56, 59, 59, 61, 65, 68, 69, 73, 74, 77, 78, 79, 88, 89, 96, 96, 105, 108, 109, 110, 115, 118, 130, 132, 137, 143, 146, 150, 152, 160, 171, 176, 191, 194, 197, 201]}}, "density_of_states": {"bin_width_cm-1": 20, "percent_of_modes": [3, 18, 22, 17, 8, 8, 5, 8, 4, 6, 1]}, "mean_frequency_cm-1": 84, "mean_frequency_by_element_cm-1": {"Rb": 43, "Bi": 83, "Br": 90}, "debye_temperature_of_the_mean_frequency_K": 161, "widest_gap_cm-1": 8, "branch_groups": [{"branches": 36, "range_cm-1": [0, 80], "kinetic_energy_percent": {"Br": 64, "Bi": 20, "Rb": 16}}, {"branches": 24, "range_cm-1": [88, 206], "kinetic_energy_percent": {"Br": 79, "Bi": 20}}], "zero_point_energy_meV_per_atom": 15.6, "vibrational_free_energy_meV_per_atom": {"50 K": 13, "100 K": 2, "200 K": -35, "298 K": -84, "600 K": -279, "1000 K": -598}, "vibrational_entropy_J_per_K_mol_atoms": {"50 K": 13.9, "100 K": 27.1, "200 K": 43.0, "298 K": 52.7, "600 K": 70.0, "1000 K": 82.7}, "isochoric_heat_capacity_J_per_K_mol_atoms": {"50 K": 16.0, "100 K": 21.6, "200 K": 24.0, "298 K": 24.5, "600 K": 24.8, "1000 K": 24.9}, "isochoric_specific_heat_at_298_K_J_per_g_K": 0.23, "mean_on_site_force_constant_N_per_m": {"Rb": 10, "Bi": 122, "Br": 50}, "rms_displacement_along_one_axis_at_298_K_Å": {"Rb": 0.266, "Bi": 0.165, "Br": 0.203}, "rms_displacement_along_one_axis_at_0_K_Å": {"Rb": 0.072, "Bi": 0.041, "Br": 0.059}, "rms_displacement_by_axis_at_298_K_Å": {"Rb": {"a": 0.294, "b": 0.257, "c": 0.237}, "Bi": {"a": 0.164, "b": 0.173, "c": 0.153}, "Br": {"a": 0.201, "b": 0.211, "c": 0.193}}}, "ground_state": {"method": "r²SCAN+rVV10", "program": "dft", "energy_above_hull_meV_per_atom": 6, "magnetic_order": "none"}, "notes_on_the_results": {"notes": ["The zone's boundary is listed only where a wave doubles the cell. The softest mode there has 71% of its kinetic energy on Br and 23% on Bi. Br moves furthest."]}, "run_times": {"this_property": ["r²SCAN+rVV10 single point, 271 runs: from 9 s (20 atoms, 32 k-points) to 2.5 min (40 atoms, 16 k-points) on 16 vCPUs, summing to 2.9 h.", "r²SCAN DFPT permittivity and Born charges with their ground state (20 atoms, 18 k-points, further k-points of its own for the field's response): 46 s on 16 vCPUs (Intel Xeon).", "phonopy, phonon spectrum and thermal properties from given force constants (20 atoms): 6 s on 4 vCPUs (AMD EPYC).", "phonopy, phonon density of states from given force constants (20 atoms): 3 s on 4 vCPUs (AMD EPYC).", "phonopy, phonon dispersion from given force constants (20 atoms): 2 s on 4 vCPUs (AMD EPYC).", "Together these used 46 vCPU-hours."]}}